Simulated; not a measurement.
{"formula": "CuIn3P2S2", "space_group": "P-4m2", "property": "dielectric response", "method": {"name": "r²SCAN perturbation theory, at 0 K", "program": "dft", "known_error": "In our tests against measurements, in r²SCAN, electronic permittivities were typically 5% off (81 crystals)."}, "notes": ["The remaining notes are on the crystal's structure and ground state.", "r²SCAN puts Cu's and Ag's filled d levels too high, so such a compound's gap is typically 0.6 to 1.1 eV too narrow, and can close."], "caution": "Some of these results are doubtful; see the notes after them.", "structure": {"cell": {"a": 4.082, "c": 11.261}, "sites": [["Cu", "1a", 0, 0, 0], ["In", "1d", 0, 0, 0.5], ["In", "2f", 0.5, 0.5, 0.2325], ["P", "2g", 0, 0.5, 0.3658], ["S", "2g", 0, 0.5, 0.8981]], "relaxed_in": "r²SCAN", "starting_structure": "a calculated one, made by putting other elements into a structure from the Materials Project or the Crystallography Open Database and relaxing it with the learned potential PET-OMat"}, "values": {"static_permittivity": null, "electronic_permittivity": null, "ionic_permittivity": null, "refractive_index": null, "principal_refractive_indices": null, "birefringence": null, "reflectance_below_the_gap": null, "electronic_polarisability_Å3_per_formula_unit": null, "static_permittivity_tensor": null, "electronic_permittivity_tensor": null, "born_charges_e": null, "infrared_active_frequencies_cm-1": null, "permittivity_that_each_adds": null, "other_optical_frequencies_cm-1": null, "highest_polar_longitudinal_frequency_cm-1": null}, "ground_state": {"method": "r²SCAN", "program": "dft", "energy_above_hull_meV_per_atom": 15, "magnetic_order": "none"}, "notes_on_the_results": {"notes": ["The k-mesh may be coarse for the vibrations. It wasn't refined further, since a small error in their forces would change the static permittivity by under 4%.", "The numbers that follow are only as calculated, and are too unsure to count as results. In r²SCAN the least direct gap is only 0.29 eV, which is too small for us to rely on the response to a field.", "Electronic permittivity ε∞, with the ions held: 9.73 in the plane of a and b and 10.36 along c, with a mean of 9.94. Well below the gap and above the vibrations, the mean gives a refractive index of 3.153, and the birefringence is 0.100, with the higher index for a field along c. The least direct gap is only 0.29 eV in r²SCAN, whose gaps are usually too narrow, so the electronic permittivity and the figures that follow from it may be too large. In our tests r²SCAN's ε∞ was 7% above measurement in GaAs, but 29% in Cu₂O, whose band edge has d states.", "Born charges in e, as means over directions: Cu +1.05, In1 +2.41, In2 +2.81, P −2.46, S −2.08 (principal values −2.97, −1.93 and −1.34).", "Static permittivity, with the ions free and the cell held: 13.2 in the plane of a and b and 13.2 along c, with a mean of 13.2. Of the 3.27 that the ions add to the mean permittivity, 0.95 comes from the vibration at 286 cm⁻¹ (kinetic energy 72% S, 15% In and 12% P), 0.80 from that at 215 cm⁻¹ (78% S and 19% Cu) and 0.56 from that at 261 cm⁻¹ (73% S and 25% In). The polar vibrations' mean frequency, weighted by what each adds and taken over inverse squares, is 250 cm⁻¹. That leaves out those under 104 cm⁻¹, which together add only 0.09.", "Optical vibrations at Γ, without the longitudinal shift, in cm⁻¹: 55* (×2), 59* (×2), 68* (×2), 104*, 115, 157*, 215* (×2), 261*, 286* (×2), 305, 313* (×2), 319* (×2), 327*, 342. Those marked * are infrared-active. The lowest optical vibration's kinetic energy is 57% In and 26% Cu, and the highest one's 86% P and 11% In. With the field that a long polar wave brings, the highest frequency in any direction is 345 cm⁻¹, and that vibration's kinetic energy is 81% P and 18% In."]}, "run_times": {"this_property": ["r²SCAN DFPT Γ-point phonons, permittivity and Born charges with their ground state (8 atoms, 196 k-points, 2,304-point k-mesh for the density and further k-points of its own for the field's response): 58 s on 16 vCPUs (AMD EPYC)."]}}